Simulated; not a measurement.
{"formula": "Na2CeAcTe4", "space_group": "P2/m", "property": "relaxed structure and formation energy", "method": {"name": "r²SCAN+rVV10", "program": "dft", "known_error": "On compounds with a large volume per atom in our tests, it missed measured formation enthalpies by 0.06 eV per atom and volumes by 1.7% on average."}, "notes": ["A learned potential took the relaxation's first steps, and DFT finished it. No distortion of lower symmetry was looked for, except any that an order of spins or orbitals brings, so the crystal may be unstable against one.", "The values with spin–orbit coupling rest on a further run, with no atom moved and the spins started along c. All the others leave it out.", "The hull is built from a list of measured and predicted phases of these elements, in the same method. Most of those were relaxed by a learned potential and then loosely by DFT, which in a few left the potential's cell as it was.", "A label such as Na1 counts that element's sites, in the structure's order.", "The formation energy is relative to bcc Na, fcc Ce, fcc Ac and trigonal Te.", "Our list of phases has no other structure of this formula, so none was compared.", "r²SCAN leaves the 4f electron of trivalent Ce at the Fermi level, which can make an insulator a metal. A partly filled 4f shell has several states in r²SCAN, and a calculation can end in one that is up to 0.1 eV per atom above the lowest.", "Actinium has no stable isotope, so this crystal is radioactive.", "Its gap is called direct or indirect in the zone of the magnetic cell, which is twice as large as the crystal's primitive cell and folds its bands.", "r²SCAN+rVV10 can choose the wrong magnetic order, or give one to a crystal that really has none.", "The moment on Ce is the spin alone, without the orbital moment, which opposes the spin and is usually larger."], "caution": "Some of these results are doubtful; see the notes after them.", "structure": {"cell": {"a": 7.892, "b": 4.663, "c": 8.082, "beta": 110.01}, "sites": [["Na", "1a", 0, 0, 0], ["Na", "1f", 0, 0.5, 0.5], ["Ce", "1e", 0.5, 0.5, 0], ["Ac", "1g", 0.5, 0, 0.5], ["Te", "2m", 0.2545, 0, 0.7597], ["Te", "2n", 0.249, 0.5, 0.2406]], "relaxed_in": "r²SCAN+rVV10", "before_relaxation": {"source": "a calculated one from the Alexandria database", "space_group": "P2/m", "cell": {"a": 7.996, "b": 4.689, "c": 8.119, "beta": 109.8}, "sites": [["Na", "1a", 0, 0, 0], ["Na", "1f", 0, 0.5, 0.5], ["Ce", "1e", 0.5, 0.5, 0], ["Ac", "1g", 0.5, 0, 0.5], ["Te", "2m", 0.2591, 0, 0.762], ["Te", "2n", 0.2529, 0.5, 0.242]]}}, "values": {"formation_energy_eV_per_atom": -1.606, "energy_above_hull_meV_per_atom": 4, "cohesive_energy_eV_per_atom": 4.16, "band_gap_eV": 1.06, "gap_is_direct": true, "least_direct_gap_eV": 1.06, "density_g_per_cm3": 5.49, "volume_Å3_per_atom": 34.93, "magnetic_order": "antiferromagnetic", "kind_of_order_is_decided_in_this_method": true, "net_moment_μB_per_formula_unit": 0.0, "formation_energy_with_spin_orbit_eV_per_atom": -1.598, "band_gap_with_spin_orbit_eV": 1.0, "dimensions_of_bonding": 3, "is_polar": false, "nearest_neighbours_Å": {"Ce–Te": 3.22, "Na–Te": 3.23, "Ac–Te": 3.3}, "neighbours": {"Na1": "6 Te (4 at 3.23 and 2 at 3.24 Å) [NaTe₆ octahedron]", "Na2": "6 Te (4 at 3.31 and 2 at 3.33 Å) [NaTe₆ octahedron]", "Ce": "6 Te at 3.22 Å [CeTe₆ octahedron]", "Ac": "6 Te (4 at 3.30 and 2 at 3.31 Å) [AcTe₆ octahedron]", "Te1": "2 Ce at 3.22 Å, 3 Na (1 at 3.24 and 2 at 3.31 Å) and 1 Ac at 3.31 Å", "Te2": "1 Ce at 3.22 Å, 3 Na (2 at 3.23 and 1 at 3.33 Å) and 2 Ac at 3.30 Å"}, "lowest_mixture_of_other_formulas": [{"formula": "NaAcTe2", "space_group": "R-3m", "share_of_atoms": 0.5, "formation_energy_eV_per_atom": -1.651, "structure_is_by_analogy": true}, {"formula": "NaCeTe2", "space_group": "Fd-3m", "share_of_atoms": 0.5, "formation_energy_eV_per_atom": -1.569, "structure_is_by_analogy": true}], "energy_above_that_mixture_meV_per_atom": 4}, "notes_on_the_results": {"notes": ["The lowest orders that were compared lie within 1 meV per magnetic atom of each other, so in this method the crystal would order only below about 10 K, if at all, unless other pairs of spins couple more strongly.", "Through its 6 Te, Na1 shares edges with 6 Na, 4 Ce and 2 Ac, and corners with 6 Ac. Through its 6 Te, Na2 shares edges with 6 Na, 2 Ce and 4 Ac, and corners with 6 Ce. Through its 6 Te, Ce shares edges with 6 Na, 2 Ce and 4 Ac, and corners with 6 Na. Through its 6 Te, Ac shares edges with 6 Na, 4 Ce and 2 Ac, and corners with 6 Na.", "Beside the open 4f shell of trivalent Ce, the gap in r²SCAN+rVV10 usually opens at the 4f levels, and one of this size was typically a third of HSE06's in our tests."]}, "run_times": {"relaxation_and_ground_state": ["The learned potential PET-MAD, first guess at the structure, which DFT may not use (8 atoms): 11 s on 4 vCPUs (AMD EPYC).", "r²SCAN+rVV10 single point, 6 runs (8 atoms): from 75 s (32 k-points, spin-polarised) to 1.7 min (48 k-points, spin-polarised, light settings) on 4 vCPUs (Intel Xeon), summing to 8.5 min.", "r²SCAN+rVV10 single point, 9 runs (spin-polarised): from 14 s (16 atoms, 24 k-points, light settings) to 88 s (16 atoms, 64 k-points) on 16 vCPUs, summing to 5.5 min.", "r²SCAN+rVV10 relaxation (8 atoms, 80 k-points, spin-polarised, 7 steps): 3.1 min on 16 vCPUs (Intel Xeon).", "r²SCAN+rVV10 single point with band energies, 3 runs (16 atoms, spin-polarised): from 73 s (16 k-points, bands at 11 k-points) to 3.8 min (64 k-points, bands at 70 k-points) on 16 vCPUs (Intel Xeon), summing to 8.6 min.", "r²SCAN+rVV10+SOC single point with band energies (16 atoms, 16 k-points, bands at 11 k-points): 15 min on 16 vCPUs (Intel Xeon).", "Together these used 9.3 vCPU-hours."]}}